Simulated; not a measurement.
{"formula": "Sc6FeIn2", "space_group": "P-62m", "property": "relaxed structure and formation energy", "method": {"name": "r²SCAN", "program": "dft", "known_error": "On magnetic metals in our tests, it missed measured formation enthalpies by 0.08 eV per atom and volumes by 2% on average. Its competing phases and elements may have used any of our builds. Put on one zero, their energies agreed within 0.13 meV per atom in nine of ten, but about one magnetic run in fifty ended in another state."}, "notes": ["A learned potential took the relaxation's first steps, and DFT finished it. No distortion of lower symmetry was looked for, except any that an order of spins or orbitals brings, so the crystal may be unstable against one.", "The hull is built from a list of measured and predicted phases of these elements, in the same method. Most of those were relaxed by a learned potential and then loosely by DFT, which in a few left the potential's cell as it was.", "In our tests the cohesive energies of 22 transition metals missed by 0.4 eV per atom on average, and a compound carries its elements' errors in proportion.", "The states at the Fermi level are averaged over about 0.1 eV.", "A label such as Sc1 counts that element's sites, in the structure's order.", "The formation energy is relative to hcp Sc (ferromagnetic in r²SCAN, unlike the real metal; the moments lower that metal by about 40 meV per Sc atom), ferromagnetic bcc Fe and tetragonal In.", "Our list of phases has no other structure of this formula, so none was compared.", "r²SCAN puts the magnetic metals Cr, Fe and Co too low in energy beside many of their compounds, so one that has been made can seem unstable, most of all where that element is among its competing phases. In our tests, the formation energies of CoSb, Co₂P, Zr₂Co, HfCo₂, FeGe, FeSi and Cr₃Si lay about 0.1 to 0.2 eV per atom above measured ones, but those of Pt's alloys with Cr or Fe (CrPt₃, FePt, FePt₃ and Fe₃Pt) lay about as far below.", "r²SCAN can give a metal moments that are too large, or that the real one lacks, and can choose the wrong order."], "values": {"formation_energy_eV_per_atom": -0.301, "energy_above_hull_meV_per_atom": 60, "cohesive_energy_eV_per_atom": 4.04, "band_gap_eV": 0.0, "states_at_fermi_level_per_eV_per_atom": 0.6, "unenhanced_sommerfeld_coefficient_mJ_per_K2_per_mol_of_atoms": 1.42, "density_g_per_cm3": 4.56, "volume_Å3_per_atom": 22.46, "magnetic_order": "ferrimagnetic", "kind_of_order_is_decided_in_this_method": true, "net_moment_μB_per_formula_unit": 1.12, "dimensions_of_bonding": 3, "is_polar": false, "nearest_neighbours_Å": {"Sc–Fe": 2.63, "Sc–In": 3.07}, "neighbours": {"Sc1": "4 In at 3.07 Å, 1 Fe at 3.15 Å and 8 Sc (4 at 3.28, 2 at 3.49 and 2 at 3.59 Å)", "Sc2": "2 Fe at 2.63 Å (86° apart), 2 In at 3.14 Å and 10 Sc at 3.28 to 3.59 Å", "Fe": "9 Sc (6 at 2.63 and 3 at 3.15 Å)", "In": "9 Sc (6 at 3.07 and 3 at 3.14 Å) and 2 In at 3.59 Å"}, "shortest_distances_of_other_pairs_Å": {"Fe–Fe": 3.59}, "lowest_mixture_of_other_formulas": [{"formula": "Sc3In", "space_group": "P6_3/mmc", "share_of_atoms": 0.667, "formation_energy_eV_per_atom": -0.382, "structure_is_from": "the Materials Project"}, {"formula": "ScFe2", "space_group": "Fd-3m", "share_of_atoms": 0.167, "formation_energy_eV_per_atom": -0.164, "structure_is_from": "the Materials Project"}, {"formula": "Sc2In", "space_group": "P6_3/mmc", "share_of_atoms": 0.167, "formation_energy_eV_per_atom": -0.477, "structure_is_from": "the Materials Project"}], "energy_above_that_mixture_meV_per_atom": 60}, "structure": {"cell": {"a": 8.062, "c": 3.591}, "sites": [["Sc", "3f", 0.3904, 0, 0], ["Sc", "3g", 0.7616, 0, 0.5], ["Fe", "1a", 0, 0, 0], ["In", "2d", "1/3", "2/3", 0.5]], "relaxed_in": "r²SCAN", "before_relaxation": {"source": "a calculated one from the Alexandria database", "space_group": "P-62m", "cell": {"a": 8.064, "c": 3.558}, "sites": [["Sc", "3f", 0.3797, 0, 0], ["Sc", "3g", 0.7635, 0, 0.5], ["Fe", "1a", 0, 0, 0], ["In", "2d", "1/3", "2/3", 0.5]]}}, "run_times": {"relaxation_and_ground_state": ["The learned potential PET-OMat, first guess at the structure, which DFT may not use (9 atoms): 10 s on 4 vCPUs (AMD EPYC).", "r²SCAN single point, 9 runs (9 atoms): from 14 s (275 k-points, light settings) to 70 s (504 k-points, spin-polarised) on 4 vCPUs (AMD EPYC), summing to 6.5 min.", "r²SCAN single point, 11 runs (spin-polarised): from 21 s (18 atoms, 150 k-points, light settings) to 3.0 min (36 atoms, 144 k-points, light settings) on 16 vCPUs (AMD EPYC), summing to 12 min.", "r²SCAN relaxation, 2 runs (spin-polarised): 29 s (9 atoms, 275 k-points, 6 steps) and 43 s (18 atoms, 96 k-points, 4 steps) on 16 vCPUs (AMD EPYC).", "r²SCAN single point, 5 runs (9 atoms, spin-polarised, light settings): from 3.8 min (275 k-points) to 8.3 min (432 k-points) on 4 vCPUs (AMD EPYC), summing to 27 min.", "r²SCAN single point with band energies (9 atoms, 504 k-points, bands at 108 k-points, spin-polarised): 26 s on 16 vCPUs (AMD EPYC).", "Together these used 6.0 vCPU-hours."]}}